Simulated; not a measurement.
{"formula": "BaBr2", "space_group": "P-62m", "property": "lattice thermal conductivity", "of": {"temperature_K": 600}, "method": {"name": "the phonons' Boltzmann equation with three-phonon, four-phonon and isotope scattering, and wave-like tunnelling between branches, on forces from r²SCAN+rVV10", "program": "The DFT code, phono3py 4.13 and FourPhonon 1.3, with our own scripts for the force constants", "known_error": "In our tests near 300 K, some in PBEsol, crystals that were too anharmonic for this method or had imaginary modes came out at 0.3 to 4 times the measured value."}, "notes": ["An element's sites are numbered in the order in which the structure lists them.", "Wavevectors q are in the reciprocal axes of the conventional cell.", "The remaining notes are on the crystal's structure and ground state.", "The gap of a halide in r²SCAN+rVV10 is typically 25 to 35% too narrow, by our tests."], "caution": "Some of these results are doubtful; see the notes after them.", "structure": {"cell": {"a": 8.482, "c": 4.826}, "sites": [["Ba", "1a", 0, 0, 0], ["Ba", "2d", "1/3", "2/3", 0.5], ["Br", "3f", 0.4093, 0, 0], ["Br", "3g", 0.7435, 0, 0.5]], "relaxed_in": "r²SCAN+rVV10", "starting_structure": "a calculated one from the Materials Cloud three-dimensional crystals database, as copied in the data set Massive Atomic Diversity"}, "values": {"conductivity_W_per_m_K": null}, "ground_state": {"method": "r²SCAN+rVV10", "program": "dft", "energy_above_hull_meV_per_atom": 0, "magnetic_order": "none"}, "notes_on_the_results": {"notes": ["The conductivity isn't settled, since at 600 K the calculated widths of its phonons are on average 13.8% of their frequencies, and we trust this perturbation theory only up to 8%. Without four-phonon scattering, whose calculated rates are unsure once they are so high, the mean width would be 8.0%. The fitted force constants give no imaginary phonon.", "The solution itself came to 0.37 W/(m K), as a mean over directions. That and the figures below may be far off, and count as no values. In our tests, crystals that were too anharmonic mostly came out at 0.4 to 0.9 times their measured conductivities, but CuI at 4 times. The force constants were fitted to the forces in 100 randomly displaced supercells, with Born charges found by perturbation theory with r²SCAN.", "By direction, the solution came to 0.35 W/(m K) in the plane of a and b, and 0.41 along c.", "The heat capacity is 1.23 MJ/(m³ K). In displacements as large as classical thermal motion's, the cubic forces are 30% of the harmonic ones. The strongest bonds set that figure, which says little of a loosely held atom. Over all the modes, most of which carry little heat, the phonons' widths are on average 13.8% of their frequencies, and would be 8.0% without four-phonon scattering. Four-phonon collisions make 25% of the scattering of those that carry the heat.", "Half of the heat is carried by phonons below 32 cm⁻¹, and nine tenths below 111, in a spectrum that reaches 164. Half is carried by free paths of over 2.2 nm, in modes that hold 1.6% of the heat capacity. Half is carried by phonons that are faster than 1.5 km/s, and half by those that live longer than 1.3 ps. These medians follow whichever modes still carry the heat, so more scattering can raise them.", "By frequency, in steps of 20 cm⁻¹ from zero, the shares of the heat are 30, 27, 14, 6, 7, 9 and 4%, with 2% above 140. By branch, counted from the lowest at each wavevector, the first 6 carry 21, 17, 21, 4, 3 and 3%, and the other 21 together 31%.", "These are the 8 modes with the largest shares of the heat on this mesh of 1,215 wavevectors, each with its number of equivalent wavevectors, its frequency, speed and lifetime, and their joint share: branch 3 at q = (1/9, 0, 0), ×6, 16 cm⁻¹, 3.2 km/s, 8.4 ps, 5.7%; branch 1 at q = (1/9, 0, 1/15), ×12, 11 cm⁻¹, 1.6 km/s, 15 ps, 4.1%; branch 1 at q = (1/9, 0, 0), ×6, 9 cm⁻¹, 1.8 km/s, 18 ps, 3.7%; branch 3 at q = (1/9, 0, 1/15), ×12, 22 cm⁻¹, 3.2 km/s, 3.2 ps, 3.6%; branch 3 at q = (0, 0, 1/15), ×2, 14 cm⁻¹, 3.0 km/s, 12 ps, 2.5%; branch 2 at q = (1/9, 0, 1/15), ×12, 12 cm⁻¹, 1.7 km/s, 6.0 ps, 2.0%; branch 2 at q = (1/9, 0, 0), ×6, 9 cm⁻¹, 1.8 km/s, 8.9 ps, 2.0%; branch 2 at q = (1/9, 1/9, 1/15), ×12, 17 cm⁻¹, 1.7 km/s, 5.2 ps, 1.4%. The modes nearest Γ also stand for the longer waves that the mesh misses, so their shares, and those of the lowest frequencies, depend on the mesh. The four-phonon rates are sampled at random, so the lifetime and share of a mode that is scattered mostly that way can be far off.", "It would be 22% higher without four-phonon scattering, the same with one isotope of each element, and the same by relaxation times, which treat every collision as resisting the flow. Tunnelling between modes gives 49% of it, or 0.18 W/(m K), which is left out of the shares of the heat above. Our own correction for the longest sound waves, which phono3py's mesh samples poorly, gives 5% of the conductivity. In grains of 100 nm, whose walls scatter every phonon, it is 0.36 W/(m K), or 97% as much. That includes 0.18 W/(m K) of tunnelling, which was calculated again with the walls' scattering added to the modes' widths. Of the heat in those grains, tunnelling aside, half is carried below 35 cm⁻¹ and nine tenths below 112, and the lowest three branches carry 56%. With tunnelling, the conductivity within such a grain is 0.34 W/(m K) along a, 0.34 along b and 0.40 along c. Tunnelling isn't calculated again for the mean values without four-phonon scattering and with one isotope of each element, but is held at 0.18 W/(m K).", "By the fitted force constants, the lowest optical mode at Γ is 43 cm⁻¹, moving the atoms mostly along c, with 100% of its kinetic energy on Ba (100% on Ba2); and the lowest mode of the waves that double the cell, at M, is 35 cm⁻¹, moving the atoms mostly along c, with 86% of its kinetic energy on Ba (86% on Ba2) and 14% on Br (13% on Br1). Under 40 cm⁻¹ the fit can be off by tens of cm⁻¹, and can hide a weak instability. A mode can be low because its atoms are heavy, so these shares needn't show which atom is held most loosely.", "At 600 K its phonons are strongly damped. Heat then also shifts their frequencies, which is left out, and can change the value by a third or more.", "A separate calculation of its harmonic spectrum, by frozen waves, found no imaginary mode at its own wavevectors."]}, "run_times": {"this_property": ["Drawing of randomly displaced supercells: 1 s on 4 vCPUs (Intel Xeon).", "r²SCAN+rVV10 single point, 40 runs: from 10 s (36 atoms, 2 k-points) to 17 s (45 atoms, 2 k-points) on 4 vCPUs (AMD EPYC), summing to 9.3 min.", "r²SCAN+rVV10 single point, 64 runs: from 4 s (27 atoms, 2×2×2 k-mesh) to 14 s (45 atoms, 2×2×2 k-mesh) on 16 vCPUs (AMD EPYC), summing to 8.3 min.", "r²SCAN DFPT permittivity and Born charges with their ground state (9 atoms, 45 k-points, further k-points of its own for the field's response): 28 s on 4 vCPUs (AMD EPYC).", "phono3py and FourPhonon, phonon Boltzmann transport with three-phonon scattering and randomly sampled four-phonon processes, after a fit of force constants to given forces (9 atoms, 1,215 three-phonon q-points): 3.0 min on 16 vCPUs (Intel Xeon).", "Together these used 3.7 vCPU-hours."]}}